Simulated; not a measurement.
{"formula": "Mg6ZrBi", "space_group": "Amm2", "property": "orbital make-up of the electronic states", "method": {"name": "r²SCAN, with Löwdin's projections of the states", "program": "our DFT code", "known_error": "In our tests on 61 crystals, our DFT code and VASP agreed within 0.05 eV on a centre and 1 point on a share nine times in ten, but another choice of orbitals often changes a share by 10 to 60% of itself, and typically moves a centre by 0.1 eV, or by 0.3 for an early metal's d and 0.7 for a metal's p."}, "notes": ["Our DFT code projects the states on free atoms' orbitals, made orthogonal by Löwdin's method, and our own script averages over energy, so counts and shares are approximate.", "A shell's centre is the mean energy of the middle 80% of its filled states, over all its element's atoms, and its marks are the means around their 10% and 90% points. Its count includes its share of the bonds, so a formally empty shell has one too.", "Energies are from the Fermi level, and states are counted down to −17 eV. A shell may have gaps between its marks, so its centre is a mean and needn't be a level. Weight in a distant band can pull a mark far out, and the centre too.", "Densities of states are of both spins, and are converged to about 5%, except beside narrow peaks and in dips. Those at the Fermi level are averaged over about 0.1 eV, so beside a steep edge they take in its tail.", "The rest of the states lies in shells that aren't named, such as most elements' outer s, or in no orbital, as between the atoms. Most metals' empty p shells aren't projected on, so their neighbours' counts and shares take in part of that weight.", "These states are calculated without spin–orbit coupling, which would split Bi 6p."], "structure": {"cell": {"a": 4.694, "b": 7.87, "c": 9.956}, "sites": [["Mg", "2a", 0, 0, 0], ["Mg", "2b", 0.5, 0, 0.2148], ["Mg", "4d", 0, 0.2332, 0.7166], ["Mg", "4e", 0.5, 0.2195, 0.9305], ["Zr", "2a", 0, 0, 0.4388], ["Bi", "2b", 0.5, 0, 0.649]], "relaxed_in": "r²SCAN", "starting_structure": "a calculated one from the Alexandria database"}, "values": {"filled_shells": {"Zr 4d": {"electrons_per_atom": 3.9, "centre_eV": -1.38, "lower_mark_eV": -3.6, "upper_mark_eV": -0.3}, "Bi 6s": {"electrons_per_atom": 1.8, "centre_eV": -11.78, "lower_mark_eV": -12.0, "upper_mark_eV": -7.8}, "Bi 6p": {"electrons_per_atom": 4.4, "centre_eV": -3.51, "lower_mark_eV": -5.5, "upper_mark_eV": -1.3}}, "states_at_the_fermi_level_per_eV_per_atom": 0.34, "mean_states_per_eV_per_atom_in_ranges_from_the_fermi_level": {"−1.5 to 0 eV": 0.46, "−0.3 to 0 eV": 0.27, "0 to 0.3 eV": 0.47, "0 to 1.5 eV": 0.58}, "shares_at_the_fermi_level_percent": {"Zr 4d": 51, "Bi 6p": 11, "Bi 6s": 1, "the rest": 38}, "states_at_the_fermi_level_per_eV_per_atom_of_its_element": {"Zr 4d": 1.4, "Bi 6s": 0.017, "Bi 6p": 0.3}}, "ground_state": {"method": "r²SCAN", "program": "our DFT code", "energy_above_hull_meV_per_atom": 114, "magnetic_order": "none"}, "notes_on_the_results": {"notes": ["Within 1.5 eV of the Fermi level the density of states, per eV and atom and averaged over about 0.1 eV, is highest (0.87) at +0.85 eV. Within 1.5 eV of the Fermi level it is lowest (0.26) at −0.20 eV."]}, "run_times": {"this_property": ["Our DFT code, r²SCAN single point with density of states (8 atoms, 288 k-points, 1,694-point k-mesh for the density of states): 40 s on 16 vCPUs (Intel Xeon)."]}}